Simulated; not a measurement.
{"formula": "Mg2HgZn2Se5", "space_group": "I-4m2", "property": "pair of antisites", "of": {"defect": "Hg and Zn on each other's sites", "charge": 0}, "method": {"name": "r²SCAN+rVV10 supercell, relaxed in a fixed cell", "program": "dft", "known_error": "It wasn't checked against measurement; in our tests larger cells changed it by up to 0.52 eV, and may change it by more where the two atoms aren't neighbours or leave their sites."}, "notes": ["Two nearby atoms of unlike elements, from among Hg, Mg and Zn, were exchanged in a supercell of 90 atoms that repeats every 12.4 Å, and all atoms were relaxed in the fixed cell.", "Only the neutral defect was calculated, though in a crystal with a gap a charged one may cost less.", "The values leave out spin–orbit coupling.", "The remaining notes are on the crystal's structure and ground state.", "The gap in r²SCAN+rVV10 is typically 20 to 30% too narrow, by our tests."], "caution": "Some of these results are doubtful; see the notes after them.", "values": {"energy_to_exchange_two_nearby_atoms_eV": -0.04}, "structure": {"cell": {"a": 4.123, "c": 29.506}, "sites": [["Mg", "4e", 0, 0, 0.1987], ["Hg", "2a", 0, 0, 0], ["Zn", "4e", 0, 0, 0.3985], ["Se", "2c", 0, 0.5, 0.25], ["Se", "4f", 0, 0.5, 0.0562], ["Se", "4f", 0, 0.5, 0.6475]], "relaxed_in": "r²SCAN+rVV10", "starting_structure": "a calculated one, made by putting other elements into a structure from the Materials Project or the Crystallography Open Database and relaxing it with the learned potential PET-OMat"}, "ground_state": {"method": "r²SCAN+rVV10", "program": "dft", "energy_above_hull_meV_per_atom": 29, "magnetic_order": "none"}, "notes_on_the_results": {"notes": ["The cheapest pair is Hg–Zn (4.18 Å), whose exchange takes −0.04 eV. Since that is below zero, the crystal is lower with some atoms exchanged than in this order.", "The mean distance to the atoms that were nearest to each site goes from 2.65 to 2.46 Å with Zn on Hg's site (4 Se) and from 2.46 to 2.65 Å with Hg on Zn's site (4 Se).", "The crystal's gap in r²SCAN+rVV10 is 1.41 eV, and the swap leaves no level deep in it, and no free electrons or holes.", "A learned potential (PET-OMat) gave DFT its first guesses, and found no other low minimum by pushing the atoms around this pair, leaving aside any in which it goes back. Also relaxed: Mg–Zn (4.09 Å), 0.07 eV higher; Hg–Mg (5.86 Å), 0.08 eV higher."]}, "run_times": {"this_property": ["The learned potential PET-OMat, relaxations of a supercell with an antisite pair (90 atoms, 3 defect positions): 19 s on 16 vCPUs (AMD EPYC).", "r²SCAN+rVV10 relaxation in a fixed cell (90 atoms, 9 k-points, 4 steps): 8 s on one H100 GPU.", "r²SCAN+rVV10 relaxation in a fixed cell, 3 runs (90 atoms, 9 k-points, 4 steps): 57 s to 1.7 min each on 16 vCPUs, summing to 4.0 min.", "r²SCAN+rVV10 single point, 5 runs (90 atoms, 9 k-points): from 88 s to 4.0 min (both of those: spin-polarised) on 16 vCPUs, summing to 13 min.", "r²SCAN+rVV10 single point, 3 runs (90 atoms, 9 k-points): from 6 s to 8 s (spin-polarised) on one H100 GPU, summing to 21 s.", "r²SCAN+rVV10 single point, 2 runs: 16 s (10 atoms, 81 k-points) and 2.8 min (90 atoms, 9 k-points) on 4 vCPUs.", "Together these used 4.9 vCPU-hours and 29 s of an H100.", "Its runs, timed or not, include those on the perfect crystal."]}}